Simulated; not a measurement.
{"formula": "MnIn2Cr2S6", "space_group": "C2/m", "property": "electric field gradients and quadrupole couplings", "method": {"name": "r²SCAN", "program": "dft", "known_error": "In our tests on 74 crystals, none a known magnet or with a U, 83 quadrupole couplings lay typically 10% from the measured ones, but small ones can be far off, and in four salts with nearly degenerate d orbitals Fe's Mössbauer splittings were mostly 1.6 to 3 times too large."}, "notes": ["The gradients are for atoms at rest. Vzz is the tensor's principal value of largest size. A coupling is the size of eQVzz/h, for the isotope's tabulated quadrupole moment Q (Stone, IAEA, INDC(NDS)-0833, 2021). A site's number counts its element's sites in the structure's order.", "Spin–orbit coupling is left out, which can move the gradients at and beside In. In our tests it moved some heavy elements' by next to nothing, and Bi's in Bi₂Se₃ by over half.", "The remaining notes are on the crystal's structure and ground state.", "Without a U, r²SCAN can turn an insulating sulfide or selenide with moments into a metal, as r²SCAN did GaV₄S₈ in our tests, though most such metals had no gap in HSE06 either.", "r²SCAN can give a metal moments that are too large, or that the real one lacks, and can choose the wrong order."], "caution": "Some of these results are doubtful; see the notes after them.", "values": {"sites": {"Mn": {"Vzz_1e21_V_per_m2": -2.98, "asymmetry": 0.4, "isotope": "55Mn", "quadrupole_coupling_size_MHz": 23.8, "highest_NQR_line_MHz": 6.92}, "In": {"Vzz_1e21_V_per_m2": -3.1, "asymmetry": 0.37, "Vzz_axis": "at 41° to its shortest bond (to S)", "isotope": "115In", "quadrupole_coupling_size_MHz": 57.9, "highest_NQR_line_MHz": 9.54}, "Cr": {"Vzz_1e21_V_per_m2": 0.45, "asymmetry": 0.36, "isotope": "53Cr", "quadrupole_coupling_size_MHz": 1.64, "highest_NQR_line_MHz": 0.838}, "S1": {"Vzz_1e21_V_per_m2": -6.46, "asymmetry": 0.6, "isotope": "33S", "quadrupole_coupling_size_MHz": 10.8, "highest_NQR_line_MHz": 5.74}, "S2": {"Vzz_1e21_V_per_m2": -4.15, "asymmetry": 0.82, "isotope": "33S", "quadrupole_coupling_size_MHz": 6.97, "highest_NQR_line_MHz": 3.85}}}, "structure": {"cell": {"a": 6.303, "b": 10.902, "c": 6.582, "beta": 108.51}, "sites": [["Mn", "2a", 0, 0, 0], ["In", "4h", 0, 0.1669, 0.5], ["Cr", "4g", 0, 0.3343, 0], ["S", "4i", 0.2627, 0, 0.7805], ["S", "8j", 0.2384, 0.1754, 0.2192]], "relaxed_in": "r²SCAN", "starting_structure": "a calculated one from the Alexandria database"}, "ground_state": {"method": "r²SCAN", "program": "dft", "energy_above_hull_meV_per_atom": 120, "magnetic_order": "antiferromagnetic"}, "notes_on_the_results": {"notes": ["By Löwdin's projections, In's p orbital along the axis of Vzz holds 0.49 electrons, and the two across it 0.45 each on average. These counts move charge from anions to cations, so they compare only between sites with like neighbours, and to about 0.03 electron. In our tests an imbalance of under 0.2 electron followed the gradient poorly.", "At Mn, Cr, S1 and S2, a coarser mesh of k-points may change the gradient by up to a quarter, or by 0.04 × 10²¹ V/m² where it is small.", "The gradients are those of the magnetic state, whose order, uneven filling of the orbitals or slight distortion can give a site a gradient or an asymmetry that the structure's symmetry forbids. Where it makes a site's atoms differ, the largest is given. Vzz runs from −4.15 to −3.86 at S2. An NQR line leaves out the hyperfine field of that order, which would split it.", "Where the asymmetry is near 1, Vzz's sign and axis say little.", "The remaining notes are on the crystal's structure and ground state.", "In its magnetic order, a distortion strains the crystal by up to 0.2% and shifts atoms by up to 0.02 Å, which is averaged out in the structure that is given."]}, "run_times": {"this_property": ["r²SCAN single point with electric field gradients, 2 runs (22 atoms, spin-polarised): 83 s (224 k-points) and 2.6 min (480 k-points) on 16 vCPUs (AMD EPYC).", "r²SCAN single point (22 atoms, 224 k-points, spin-polarised): 1.7 min on 16 vCPUs (AMD EPYC).", "Together these used 91 vCPU-minutes."]}}